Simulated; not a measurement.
{"formula": "Nb14IrPt", "space_group": "Cmmm", "property": "electric field gradients and quadrupole couplings", "method": {"name": "r²SCAN", "program": "dft", "known_error": "These runs use's own PAW data, which differ from the ground state's."}, "notes": ["The gradients are for atoms at rest. Vzz is the tensor's principal value of largest size. A coupling is the size of eQVzz/h, for the isotope's tabulated quadrupole moment Q (Stone, IAEA, INDC(NDS)-0833, 2021). A site's number counts its element's sites in the structure's order.", "Spin–orbit coupling is left out, which can move the gradients at and beside Ir and Pt. In our tests it moved some heavy elements' by next to nothing, and Bi's in Bi₂Se₃ by over half.", "We haven't compared a gradient at Pt with measurement, so the known error doesn't cover it."], "caution": "Some of these results are doubtful; see the notes after them.", "structure": {"cell": {"a": 6.626, "b": 9.27, "c": 9.112}, "sites": [["Nb", "2a", 0, 0, 0], ["Nb", "2b", 0.5, 0, 0], ["Nb", "4e", 0.25, 0.25, 0], ["Nb", "4f", 0.25, 0.25, 0.5], ["Nb", "8n", 0, 0.249, 0.2557], ["Nb", "8o", 0.2538, 0, 0.2553], ["Ir", "2c", 0.5, 0, 0.5], ["Pt", "2d", 0, 0, 0.5]], "relaxed_in": "r²SCAN", "starting_structure": "a calculated one from the Alexandria database"}, "values": {"sites": {"Nb1": {"Vzz_1e21_V_per_m2": 1.82, "asymmetry": 0.42, "isotope": "93Nb", "quadrupole_coupling_size_MHz": 14.1, "highest_NQR_line_MHz": 2.32}, "Nb2": {"Vzz_1e21_V_per_m2": 0.99, "asymmetry": 0.97, "isotope": "93Nb", "quadrupole_coupling_size_MHz": 7.67, "highest_NQR_line_MHz": 1.17}, "Nb3": {"Vzz_1e21_V_per_m2": -0.96, "asymmetry": 0.19, "isotope": "93Nb", "quadrupole_coupling_size_MHz": 7.46, "highest_NQR_line_MHz": 1.24}, "Nb4": {"Vzz_1e21_V_per_m2": -1.89, "asymmetry": 0.68, "isotope": "93Nb", "quadrupole_coupling_size_MHz": 14.6, "highest_NQR_line_MHz": 2.34}, "Nb5": {"Vzz_1e21_V_per_m2": -3.97, "asymmetry": 0.86, "isotope": "93Nb", "quadrupole_coupling_size_MHz": 30.7, "highest_NQR_line_MHz": 4.79}, "Nb6": {"Vzz_1e21_V_per_m2": 1.55, "asymmetry": 0.9, "isotope": "93Nb", "quadrupole_coupling_size_MHz": 12.0, "highest_NQR_line_MHz": 1.87}, "Ir": {"Vzz_1e21_V_per_m2": 27.4, "asymmetry": 0.23, "Vzz_axis": "along a", "isotope": "191Ir", "quadrupole_coupling_size_MHz": 540, "highest_NQR_line_MHz": 272}, "Pt": {"Vzz_1e21_V_per_m2": 21.5, "asymmetry": 0.43}}}, "ground_state": {"method": "r²SCAN", "program": "dft", "energy_above_hull_meV_per_atom": 43, "magnetic_order": "none"}, "notes_on_the_results": {"notes": ["By Löwdin's projections in the DFT code, Ir's d orbitals hold 7.86 electrons, and dxy + dx²−y² − (dxz + dyz)/2 − dz² is −0.04, with z along the axis of Vzz. These counts move charge from anions to cations, so they compare only between sites with like neighbours, and to about 0.03 electron. A positive imbalance makes Vzz more positive, but uneven p orbitals, which aren't counted, often outweigh it.", "The gradient at Pt is what is left of large parts that cancel.", "The gradient at Ir is less sure than the known error says.", "At Nb1, Nb2, Nb3, Nb4, Nb5, Nb6 and Pt, a coarser mesh of k-points may change the gradient by up to a quarter, or by 0.04 × 10²¹ V/m² where it is small.", "Where the asymmetry is near 1, Vzz's sign and axis say little."]}, "run_times": {"this_property": ["r²SCAN single point with electric field gradients (16 atoms, 847 k-points): 93 s on 4 vCPUs (Intel Xeon).", "r²SCAN single point with electric field gradients on a coarser k-mesh as a check (16 atoms, 360 k-points): 71 s on 4 vCPUs (Intel Xeon).", "r²SCAN single point (16 atoms, 800 k-points): 41 s on 16 vCPUs (Intel Xeon).", "Together these used 22 vCPU-minutes."]}}